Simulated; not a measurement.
{"formula": "NbO2I", "space_group": "Pnma", "property": "Seebeck coefficient against doping and temperature", "of": {"carriers": "electrons"}, "method": {"name": "Boltzmann equation at a constant relaxation time, on HSE06's bands with spin–orbit coupling, as our own script fitted them to its levels and r²SCAN's", "program": "The DFT code and BoltzTraP2 26.3.1", "known_error": "In our only tests with gaps over 1 eV in r²SCAN, on three oxides and TiCoSb, whose gaps reach 2.2 eV, it fell short of all 14 measured coefficients, typically by a third. Our checks add no k-points between the lines that a note describes, so a value can occasionally be off by several times what they show, above all where many bands cross near an edge, as in a supercell."}, "notes": ["Each mass is that of one parabolic band with as many electrons and the same conductivity or Seebeck coefficient.", "While one sign of carrier conducts, the coefficient depends on how the relaxation time changes with energy, and not on its length. The second set of values has scattering in proportion to the density of states, which in doped crystals missed measurements by more, nearly always falling short, and sometimes had the wrong sign.", "Doping only moves the Fermi level in the static crystal's bands, which is crude at 10²¹ per cm³. Phonon drag and polarons are left out, and whether the crystal can be so doped or so heated isn't calculated.", "The remaining notes are on the crystal's structure and ground state.", "The gap in r²SCAN+rVV10 is typically 20 to 30% too narrow, by our tests."], "caution": "Some of these results are doubtful; see the notes after them.", "structure": {"cell": {"a": 20.953, "b": 3.763, "c": 3.917}, "sites": [["Nb", "4c", 0.0662, 0.25, 0.0473], ["O", "4c", 0.0723, 0.25, 0.5041], ["O", "4c", 0.4679, 0.25, 0.4948], ["I", "4c", 0.3251, 0.25, 0.4984]], "relaxed_in": "r²SCAN+rVV10", "starting_structure": "a calculated one from the Materials Project"}, "values": {"net_doping_per_cm3": [1e+18, 1e+19, 1e+20, 1e+21], "seebeck_coefficient_microvolt_per_K": {"300 K": [-497, -302, -131, -78], "600 K": [-615, -418, -235, -126], "900 K": [-703, -505, -315, -162]}, "seebeck_coefficient_with_scattering_by_density_of_states_microvolt_per_K": {"300 K": [-438, -245, -94, 27], "600 K": [-536, -340, -154, -18], "900 K": [-601, -404, -212, -68]}, "seebeck_coefficient_by_axis_microvolt_per_K": {"a": {"300 K": [null, null, null, null], "600 K": [null, null, null, null], "900 K": [null, null, null, null]}, "b": {"300 K": [-495, -300, -127, -65], "600 K": [-596, -399, -212, -93], "900 K": [-665, -467, -275, -116]}, "c": {"300 K": [-504, -310, -138, -82], "600 K": [-628, -431, -248, -136], "900 K": [-719, -521, -330, -174]}}, "conductivity_over_relaxation_time_1e18_per_ohm_m_s": {"300 K": [0.035, 0.35, 3.3, 23], "600 K": [0.03, 0.3, 2.9, 22], "900 K": [0.026, 0.26, 2.5, 21]}, "conductivity_over_relaxation_time_by_axis_1e18_per_ohm_m_s": {"a": {"300 K": [null, null, null, null], "600 K": [null, null, null, null], "900 K": [null, null, null, null]}, "b": {"300 K": [0.032, 0.32, 2.9, 16], "600 K": [0.026, 0.26, 2.4, 15], "900 K": [0.019, 0.19, 1.8, 13]}, "c": {"300 K": [0.066, 0.66, 6.5, 53], "600 K": [0.061, 0.61, 6.0, 52], "900 K": [0.056, 0.56, 5.5, 51]}}, "undoped_seebeck_coefficient_microvolt_per_K": {"900 K": -68}, "undoped_seebeck_coefficient_with_scattering_by_density_of_states_microvolt_per_K": {"900 K": -441}, "undoped_seebeck_coefficient_by_axis_microvolt_per_K": {"a": {"900 K": 430}, "b": {"900 K": -460}, "c": {"900 K": 3}}, "undoped_conductivity_over_relaxation_time_1e18_per_ohm_m_s": {"900 K": 0.0003}, "undoped_conductivity_over_relaxation_time_by_axis_1e18_per_ohm_m_s": {"a": {"900 K": 3.2e-05}, "b": {"900 K": 0.00017}, "c": {"900 K": 0.00071}}, "undoped_carriers_of_each_sign_per_cm3": {"900 K": 6300000000000000.0}, "fermi_level_above_the_conduction_band_bottom_eV": {"300 K": [-0.08, -0.02, 0.07, 0.24], "600 K": [-0.23, -0.11, 0.02, 0.21], "900 K": [-0.41, -0.23, -0.05, 0.18]}, "conductivity_mass_in_electron_masses": {"300 K": [0.81, 0.81, 0.87, 1.2], "600 K": [0.94, 0.94, 0.98, 1.3], "900 K": [1.1, 1.1, 1.1, 1.3]}, "seebeck_mass_in_electron_masses": {"300 K": [1.0, 1.0, 1.1, 2.7], "600 K": [1.3, 1.3, 1.4, 2.4], "900 K": [1.7, 1.7, 1.8, 2.3]}, "highest_power_factor_over_relaxation_time_1e10_W_per_m_K2_s": {"300 K": 14, "600 K": 35, "900 K": 56}, "doping_at_that_power_factor_per_cm3": {"300 K": 1e+21, "600 K": 1e+21, "900 K": 1e+21}, "seebeck_coefficient_at_that_power_factor_microvolt_per_K": {"300 K": -78, "600 K": -126, "900 K": -162}, "with_a_coefficient_of_at_least_100_microvolt_per_K": {"highest_power_factor_over_relaxation_time_1e10_W_per_m_K2_s": {"300 K": 5.6}, "doping_at_that_power_factor_per_cm3": {"300 K": 9e+19}, "seebeck_coefficient_at_that_power_factor_microvolt_per_K": {"300 K": -136}}, "gap_of_these_bands_eV": 1.67}, "ground_state": {"method": "r²SCAN+rVV10", "program": "dft", "energy_above_hull_meV_per_atom": 0, "magnetic_order": "none"}, "notes_on_the_results": {"notes": ["The bands are r²SCAN's, corrected by a fit to HSE06's own levels at 38 k-points. Near the edges the fit misses a point that is left out of it by about 2 meV, on average.", "The bands have a gap of 1.67 eV, against a gap of 1.11 eV in r²SCAN with spin–orbit coupling.", "The sums count the calculated bands' states within 1.2 eV of the band edges, with BoltzTraP2's limit on the Fermi function's argument (fd._FD_XMAX) set to 60. For the second set, our script finds the mean squared velocity at each energy in bins of 0.005 meV, on up to eight randomly shifted k-meshes.", "BoltzTraP2 interpolated the bands from 1,053 k-points that symmetry leaves distinct, and misses further points near the edges by about 1 meV. The crystal's lattice planes lie up to 21.0 Å apart, so each k-point near a band edge was put on a line of 16 across the zone, at right angles to those planes. As a check, the sums were repeated with lines of half as many, and with a Fourier series that is smoother from one line to the next, each time with other random shifts. That changes the given tables of Seebeck coefficients and conductivities by 5% or less, with a coefficient's size taken as at least 86 μV/K and at most 500. Any that it changes by over 5%, or doesn't give, is null, as is an axis's coefficient wherever its conductivity is. So is any mass or power factor that rests on one, or itself changes by over 10%, or whose best doping isn't settled. The values along an axis are null wherever it conducts under 2% as well as the best, since the fit's errors of a few meV can exceed the bands' own dispersion along it.", "The undoped values hang on the gap, and the coefficient above all on the assumption that electrons and holes have the same relaxation time. At 900 K they hold only for a perfect crystal, since a real one's defects can outnumber so few carriers. At 300 and 600 K so few carriers cross the gap that they aren't given.", "The values without an axis are for grains of all orientations side by side. It can conduct under 5% as well along a as it does at best, so the coefficient there is of little use.", "The highest power factor is sought among the dopings of 10¹⁷ to 10²¹ per cm³ that give the coefficient the carriers' own sign, and leave the Fermi level within 0.5 eV of the gap. At 300, 600 and 900 K it is still rising at one of those limits. At 300 K its coefficient is under 100 μV/K in size, so the carriers' own conduction of heat would leave a poor thermoelectric."]}, "run_times": {"this_property": ["r²SCAN single point, 2 runs (16 atoms): 9 s (30 k-points) and 22 s (128 k-points) on 4 vCPUs (AMD EPYC).", "r²SCAN single point with band energies (16 atoms, 30 k-points, bands at 86 k-points): 12 s on 16 vCPUs (AMD EPYC).", "r²SCAN single point with band energies (16 atoms, 30 k-points, bands at 23 k-points): 13 s on 4 vCPUs (AMD EPYC).", "r²SCAN+SOC single point with band energies, 8 runs (16 atoms, 30 k-points): from 13 s (bands at 8 k-points) to 51 s (bands at 65 k-points) on 16 vCPUs (AMD EPYC), summing to 3.5 min.", "Gaussian-process model of a hybrid's correction to the bands, 3 runs: 2 to 3 s each on 4 vCPUs (Intel Xeon), summing to 7 s.", "HSE06+SOC single point with band energies, 4 runs (16 atoms, 18 k-points, light settings): from 67 s (bands at 6 k-points) to 84 s (bands at 9 k-points) on 32 vCPUs (AMD EPYC), summing to 4.9 min.", "r²SCAN+SOC single point with band energies, 10 runs (16 atoms, 30 k-points): from 71 s (bands at 80 k-points) to 2.8 min (bands at 81 k-points) on 16 vCPUs (Intel Xeon), summing to 18 min.", "BoltzTraP2, band interpolation and Boltzmann transport, 3 runs (16 atoms, 15 bands): from 12 s (593 irreducible k-points) to 86 s (1,053 irreducible k-points) on 4 vCPUs (AMD EPYC), summing to 2.8 min.", "Together these used 8.6 vCPU-hours."]}}